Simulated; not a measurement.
{"formula": "Y3NiGa2", "space_group": "Pnma", "property": "Bader charges", "method": {"name": "r²SCAN, with Bader's analysis of the density", "program": "our DFT code", "known_error": "In our tests on over 100 crystals, our DFT code's and VASP's mean charges of an element differed by 0.01 e in the median, and by about 0.3 e at most, in perchlorates, where our DFT code's match a calculation with all the electrons."}, "notes": ["Sites are numbered by element in the order of the structure's list, and are given only where an element's atoms differ by 0.05 e or more.", "A Bader charge is not an oxidation state: in a salt it's usually smaller, and in an alloy it also counts how the atoms share the space.", "Our own script averages the atoms' charges, and gives any maximum of the density on a bond between two like atoms of a non-metal or metalloid to those atoms.", "Electrons between the atoms, as in an electride, count as an atom's unless the density has a maximum there."], "caution": "The crystal's structure or ground state is in some doubt; see the notes after the results.", "values": {"mean_charges_e": {"Y": 1.52, "Ni": -1.26, "Ga": -1.64}, "charges_of_unlike_sites_e": {"Y1": 1.55, "Y2": 1.5, "Y3": 1.49, "Ga1": -1.82, "Ga2": -1.47}, "mean_basin_volumes_Å3": {"Y": 18.1, "Ni": 21.1, "Ga": 30.8}}, "structure": {"cell": {"a": 11.619, "b": 4.243, "c": 11.119}, "sites": [["Y", "4c", 0.0515, 0.25, 0.1313], ["Y", "4c", 0.2231, 0.25, 0.806], ["Y", "4c", 0.3822, 0.25, 0.0622], ["Ni", "4c", 0.1242, 0.25, 0.3797], ["Ga", "4c", 0.3051, 0.25, 0.5038], ["Ga", "4c", 0.4795, 0.25, 0.8135]], "relaxed_in": "r²SCAN", "starting_structure": "a calculated one from the Alexandria database"}, "ground_state": {"method": "r²SCAN", "program": "our DFT code", "energy_above_hull_meV_per_atom": 23, "magnetic_order": "ferrimagnetic", "kind_of_order_is_decided_in_this_method": false}, "notes_on_the_results": {"notes": ["The remaining notes are on the crystal's structure and ground state.", "The magnetic order is undecided, since a rougher run with opposed spins, which are slight within the atomic spheres, ended near or below parallel spins and wasn't followed up. DFT often gives a metal weak moments that the real one lacks, so this one's may not be real."]}, "run_times": {"this_property": ["Our DFT code, r²SCAN single point with Bader charges (24 atoms, 162 k-points, spin-polarised): 3.5 min on 16 vCPUs (Intel Xeon)."]}}